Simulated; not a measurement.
{"formula": "SrTiO3", "space_group": "I4/mcm", "property": "effective masses", "method": {"name": "r²SCAN without spin–orbit coupling or phonons, as the bare bands' conductivity masses, averaged over each edge's carriers at 300 K", "program": "The DFT code and BoltzTraP2 26.3.1", "known_error": "In our tests against HSE06 with spin–orbit coupling, r²SCAN's mean masses were 8% off for the electrons of 12 semiconductors and 13% off for the holes of nine, which were mostly too light."}, "notes": ["A carrier's mass is the harmonic mean over directions.", "The distance to the next band is the least at one k-point, among the states within 0.1 eV of the edge.", "The remaining notes are on the crystal's structure and ground state.", "The gap in r²SCAN is typically 20 to 30% too narrow, by our tests."], "values": {"electron_mass_mₑ": 0.71, "electron_masses_by_direction_mₑ": {"in the ab plane": 0.75, "along c": 0.63}, "electron_density_of_states_mass_mₑ": 2.3, "effective_density_of_conduction_states_at_300_K_per_cm3": 8.8e+19, "conduction_bottom_at": "Γ", "distance_to_the_next_conduction_band_eV": 0.0, "hole_mass_mₑ": 1.8, "hole_masses_by_direction_mₑ": {"in the ab plane": 2.4, "along c": 1.2}, "hole_density_of_states_mass_mₑ": 5.4, "effective_density_of_valence_states_at_300_K_per_cm3": 3.1e+20, "valence_top_at": "Γ", "distance_to_the_next_valence_band_eV": 0.0}, "measured": ["Measured: electron mass 1.5 m_e (single crystal, quantum oscillations)."], "structure": {"cell": {"a": 5.518, "c": 7.827}, "sites": [["Sr", "4b", 0, 0.5, 0.25], ["Ti", "4c", 0, 0, 0], ["O", "4a", 0, 0, 0.25], ["O", "8h", 0.2333, 0.7333, 0]], "relaxed_in": "r²SCAN", "starting_structure": "a calculated one from the Open Quantum Materials Database"}, "ground_state": {"method": "r²SCAN", "program": "dft", "energy_above_hull_meV_per_atom": 0, "magnetic_order": "none"}, "notes_on_the_results": {"notes": ["Two bands meet at the conduction bottom.", "Two bands meet at the valence top.", "The remaining notes are on the crystal's structure and ground state.", "The crystal's relaxation began in space group Cmcm with 20 atoms in the primitive cell, and ended within 0.03 Å of the higher symmetry of space group I4/mcm."]}, "run_times": {"this_property": ["r²SCAN single point with band energies, 2 runs (10 atoms, 75 k-points): 3 s (bands at 1 k-point) and 6 s (bands at 50 k-points) on 4 vCPUs (AMD EPYC).", "r²SCAN single point with band energies, 5 runs (10 atoms, 75 k-points): from 4 s (bands at 232 k-points) to 6 s (bands at 320 k-points) on 16 vCPUs (AMD EPYC), summing to 25 s.", "BoltzTraP2, band interpolation and Boltzmann transport (10 atoms, 9 bands, 773 irreducible k-points): 34 s on 4 vCPUs (AMD EPYC).", "Together these used 9.5 vCPU-minutes."]}}